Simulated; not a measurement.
{"formula": "Tl2MnGeCl6", "space_group": "R-3", "property": "altermagnetism and spin splitting", "method": {"name": "r²SCAN+U+rVV10 (U = 1.7 eV on Mn)", "program": "dft", "known_error": "Its classing of a given order agreed with a second analysis for all 137 antiferromagnets in our tests, so it is as sure as the calculated order and structure."}, "notes": ["These values belong to the calculated collinear order, which may well not be the real one, and another order would have others.", "The values leave out spin–orbit coupling.", "The remaining notes are on the crystal's structure and ground state.", "In our tests on five chlorides and bromides, the gap in r²SCAN with a U was up to 1.5 eV too narrow.", "r²SCAN+U+rVV10 can choose the wrong magnetic order, or give one to a crystal that really has none."], "values": {"is_altermagnet": false, "largest_spin_moment_within_a_sphere_μB": 4.44}, "structure": {"cell": {"a": 7.232, "c": 17.236}, "sites": [["Tl", "6c", 0, 0, 0.2486], ["Mn", "3a", 0, 0, 0], ["Ge", "3b", 0, 0, 0.5], ["Cl", "18f", 0.0092, 0.4477, 0.749]], "relaxed_in": "r²SCAN+U+rVV10 (U = 1.7 eV on Mn)", "starting_structure": "a calculated one from the Alexandria database"}, "ground_state": {"method": "r²SCAN+U+rVV10", "program": "dft", "energy_above_hull_meV_per_atom": 41, "magnetic_order": "antiferromagnetic"}, "notes_on_the_results": {"notes": ["In the calculated order, spins are opposed in 1/3 of the Mn–Mn pairs at 7.10 Å and in 2/3 at 7.23 Å. The real crystal's pattern can be another.", "It isn't an altermagnet, since a translation takes one spin's atoms to the other's, which makes the two spins' bands the same at every k-point. None of the orders that were searched is one."]}}